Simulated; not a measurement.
{"material": "TiN(001) on CoSi(001) (FeSi structure)", "family": "metal films on silicides and a germanide", "design": {"metal": "TiN(001)", "substrate": "CoSi(001)"}, "interface": "TiN(001) on CoSi(001) (FeSi structure)", "metal_structure": "rock salt", "model": "A clean film on a clean face, at 0 K. It is strained to a common cell with at least six of its atoms to a layer, and never to a smaller one or a multiple of that, even where the two lattices match, so it usually meets the face at many different sites. The work of adhesion is the work to part them, or twice the metal's surface energy if that is less. The contact angle follows from it by the Young–Dupré equation.", "method": "r²SCAN+rVV10 with PAW at 450 eV, in the DFT code. The learned potential PET-MAD searched for the face's reconstruction and the film's placing, and DFT relaxed the lowest that it found, with the ceramic's lower half held and the film's outer layers rigid. There is no dipole correction. Each material's crystal and surface energy, and an insulator's band edges, were calculated once beforehand, and aren't among this design's timed runs.", "check_against_measurements": {"summary": "No measurement of wetting was found for these crystals, so the values are unchecked. On insulating oxides and halides, the same method's changes were 0.73 J/m² off, against 0.84 for predicting none.", "properties": {}}, "warnings": ["The film is perfectly ordered, and none of its elements is let gather at a face. Its contact angle is only formal."], "work_of_adhesion_J_per_m2": 1.98, "work_to_part_J_per_m2": 1.98, "work_to_part_before_sides_relax_J_per_m2": 3.25, "work_to_part_by_PET_MAD_J_per_m2": 1.03, "contact_angle_degrees": 84, "metal_surface_energy_J_per_m2": 1.78, "ceramic_surface_energy_mean_of_both_faces_J_per_m2": 2.4, "first_layer_above_highest_ceramic_atom_angstrom": 1.96, "first_layer_to_nearest_ceramic_atom": {"N–Co": {"least_angstrom": 2.0, "mean_angstrom": 2.93}, "N–Si": {"least_angstrom": 2.57, "mean_angstrom": 2.97}, "Ti–Co": {"least_angstrom": 2.32, "mean_angstrom": 2.72}, "Ti–Si": {"least_angstrom": 2.58, "mean_angstrom": 2.83}}, "in_the_top_angstrom_of_a_cell_of_the_bare_face": "2 Si and 2 Co", "area_angstrom2": 76.6, "film_principal_strains": [-0.0236, -0.0236], "angle_as_laid_between_film_shortest_in_plane_bond_and_face_shortest_repeat_degrees": 45.0, "k_mesh": [3, 3, 1], "crystals": ["CoSi is indexed in P213, with a = 4.376 Å, as DFT relaxed it. It started from the Crystallography Open Database's entry 1010036, which PET-MAD relaxed first."], "structure_relaxed_by_PET_MAD": {"cell_angstrom": [[8.751, 0.0, 0.0], [0.0, 8.751, 0.0], [0.0, 0.0, 27.161]], "elements": ["Co", "Co", "Co", "Co", "Si", "Si", "Si", "Si", "Si", "Si", "Si", "Si", "Co", "Co", "Co", "Co", "Co", "Co", "Co", "Co", "Si", "Si", "Si", "Si", "Si", "Si", "Si", "Si", "Co", "Co", "Co", "Co", "Co", "Co", "Co", "Co", "Si", "Si", "Si", "Si", "Si", "Si", "Si", "Si", "Co", "Co", "Co", "Co", "Co", "Co", "Co", "Co", "Si", "Si", "Si", "Si", "Si", "Si", "Si", "Si", "Co", "Co", "Co", "Co", "Ti", "Ti", "Ti", "Ti", "Ti", "Ti", "Ti", "Ti", "Ti", "N", "N", "N", "N", "N", "N", "N", "N", "N", "Ti", "Ti", "Ti", "Ti", "Ti", "Ti", "Ti", "Ti", "Ti", "N", "N", "N", "N", "N", "N", "N", "N", "N", "Ti", "Ti", "Ti", "Ti", "Ti", "Ti", "Ti", "Ti", "Ti", "N", "N", "N", "N", "N", "N", "N", "N", "N", "Ti", "Ti", "Ti", "Ti", "Ti", "Ti", "Ti", "Ti", "Ti", "N", "N", "N", "N", "N", "N", "N", "N", "N"], "positions_angstrom": [[3.882, 2.608, 5.547], [3.882, 6.984, 5.547], [8.257, 2.608, 5.547], [8.257, 6.984, 5.547], [1.685, 1.8, 5.5], [1.685, 6.176, 5.5], [6.061, 1.8, 5.5], [6.061, 6.176, 5.5], [3.946, 0.416, 6.126], [3.946, 4.792, 6.126], [8.322, 0.416, 6.126], [8.322, 4.792, 6.126], [1.721, 3.952, 6.346], [1.721, 8.328, 6.346], [6.097, 3.952, 6.346], [6.097, 8.328, 6.346], [2.627, 1.715, 7.622], [2.627, 6.091, 7.622], [7.002, 1.715, 7.622], [7.002, 6.091, 7.622], [0.401, 2.591, 7.635], [0.401, 6.967, 7.635], [4.776, 2.591, 7.635], [4.776, 6.967, 7.635], [2.598, 3.966, 8.458], [2.598, 8.342, 8.458], [6.973, 3.966, 8.458], [6.973, 8.342, 8.458], [0.456, 0.456, 8.503], [0.456, 4.831, 8.503], [4.831, 0.456, 8.503], [4.831, 4.831, 8.503], [3.924, 2.647, 9.773], [3.916, 7.019, 9.788], [8.286, 2.655, 9.766], [8.278, 7.029, 9.77], [1.776, 1.764, 9.821], [1.771, 6.142, 9.845], [6.138, 1.778, 9.831], [6.127, 6.152, 9.858], [3.984, 0.391, 10.671], [3.984, 4.769, 10.669], [8.33, 0.404, 10.62], [8.33, 4.807, 10.611], [1.758, 3.903, 10.633], [1.743, 8.257, 10.667], [6.076, 3.91, 10.721], [6.068, 8.273, 10.73], [2.686, 1.737, 11.906], [2.72, 6.072, 11.967], [7.024, 1.749, 11.916], [7.004, 6.106, 11.976], [0.438, 2.61, 12.056], [0.437, 6.992, 12.233], [4.81, 2.576, 12.11], [4.827, 6.918, 12.262], [2.562, 3.942, 12.81], [2.662, 8.334, 12.772], [7.135, 3.956, 12.798], [7.073, 8.336, 12.786], [0.511, 0.45, 12.72], [0.497, 4.82, 12.679], [4.873, 0.49, 13.035], [4.873, 4.611, 13.18], [12.177, 8.581, 15.322], [12.17, 5.7, 15.242], [12.175, 11.491, 15.092], [9.253, 8.605, 15.059], [9.257, 5.657, 15.141], [9.259, 11.505, 14.808], [15.086, 8.582, 15.335], [15.104, 5.704, 15.227], [15.097, 11.492, 15.152], [13.634, 7.121, 15.341], [13.635, 4.24, 15.186], [13.636, 9.999, 15.065], [10.7, 7.123, 15.311], [10.716, 4.201, 15.322], [10.71, 10.087, 15.346], [7.819, 7.126, 15.31], [7.808, 4.194, 15.334], [7.809, 10.085, 15.352], [13.631, 10.061, 17.427], [13.634, 7.126, 17.434], [13.633, 4.208, 17.409], [10.706, 10.068, 17.387], [10.705, 7.132, 17.42], [10.713, 4.195, 17.397], [7.814, 10.064, 17.396], [7.81, 7.131, 17.418], [7.806, 4.197, 17.4], [12.172, 8.596, 17.395], [12.176, 5.663, 17.357], [12.188, 11.509, 17.326], [9.261, 8.598, 17.372], [9.261, 5.659, 17.366], [9.261, 11.512, 17.408], [15.097, 8.596, 17.403], [15.095, 5.663, 17.354], [15.084, 11.509, 17.333], [12.177, 8.589, 19.548], [12.177, 5.672, 19.548], [12.177, 11.506, 19.548], [9.26, 8.589, 19.548], [9.26, 5.672, 19.548], [9.26, 11.506, 19.548], [15.094, 8.589, 19.548], [15.094, 5.672, 19.548], [15.094, 11.506, 19.548], [13.636, 7.131, 19.548], [13.636, 4.214, 19.548], [13.636, 10.048, 19.548], [10.718, 7.131, 19.548], [10.718, 4.214, 19.548], [10.718, 10.048, 19.548], [7.801, 7.131, 19.548], [7.801, 4.214, 19.548], [7.801, 10.048, 19.548], [13.636, 10.048, 21.661], [13.636, 7.131, 21.661], [13.636, 4.214, 21.661], [10.718, 10.048, 21.661], [10.718, 7.131, 21.661], [10.718, 4.214, 21.661], [7.801, 10.048, 21.661], [7.801, 7.131, 21.661], [7.801, 4.214, 21.661], [12.177, 8.589, 21.661], [12.177, 5.672, 21.661], [12.177, 11.506, 21.661], [9.26, 8.589, 21.661], [9.26, 5.672, 21.661], [9.26, 11.506, 21.661], [15.094, 8.589, 21.661], [15.094, 5.672, 21.661], [15.094, 11.506, 21.661]]}, "structure_relaxed_by_DFT": {"cell_angstrom": [[8.751, 0.0, 0.0], [0.0, 8.751, 0.0], [0.0, 0.0, 27.161]], "elements": ["Co", "Co", "Co", "Co", "Si", "Si", "Si", "Si", "Si", "Si", "Si", "Si", "Co", "Co", "Co", "Co", "Co", "Co", "Co", "Co", "Si", "Si", "Si", "Si", "Si", "Si", "Si", "Si", "Co", "Co", "Co", "Co", "Co", "Co", "Co", "Co", "Si", "Si", "Si", "Si", "Si", "Si", "Si", "Si", "Co", "Co", "Co", "Co", "Co", "Co", "Co", "Co", "Si", "Si", "Si", "Si", "Si", "Si", "Si", "Si", "Co", "Co", "Co", "Co", "Ti", "Ti", "Ti", "Ti", "Ti", "Ti", "Ti", "Ti", "Ti", "N", "N", "N", "N", "N", "N", "N", "N", "N", "Ti", "Ti", "Ti", "Ti", "Ti", "Ti", "Ti", "Ti", "Ti", "N", "N", "N", "N", "N", "N", "N", "N", "N", "Ti", "Ti", "Ti", "Ti", "Ti", "Ti", "Ti", "Ti", "Ti", "N", "N", "N", "N", "N", "N", "N", "N", "N", "Ti", "Ti", "Ti", "Ti", "Ti", "Ti", "Ti", "Ti", "Ti", "N", "N", "N", "N", "N", "N", "N", "N", "N"], "positions_angstrom": [[3.882, 2.608, 5.547], [3.882, 6.984, 5.547], [8.257, 2.608, 5.547], [8.257, 6.984, 5.547], [1.685, 1.8, 5.5], [1.685, 6.176, 5.5], [6.061, 1.8, 5.5], [6.061, 6.176, 5.5], [3.946, 0.416, 6.126], [3.946, 4.792, 6.126], [8.322, 0.416, 6.126], [8.322, 4.792, 6.126], [1.721, 3.952, 6.346], [1.721, 8.328, 6.346], [6.097, 3.952, 6.346], [6.097, 8.328, 6.346], [2.627, 1.715, 7.622], [2.627, 6.091, 7.622], [7.002, 1.715, 7.622], [7.002, 6.091, 7.622], [0.401, 2.591, 7.635], [0.401, 6.967, 7.635], [4.776, 2.591, 7.635], [4.776, 6.967, 7.635], [2.598, 3.966, 8.458], [2.598, 8.342, 8.458], [6.973, 3.966, 8.458], [6.973, 8.342, 8.458], [0.456, 0.456, 8.503], [0.456, 4.831, 8.503], [4.831, 0.456, 8.503], [4.831, 4.831, 8.503], [3.931, 2.639, 9.79], [3.92, 7.011, 9.804], [8.289, 2.653, 9.782], [8.286, 7.019, 9.785], [1.78, 1.758, 9.835], [1.776, 6.138, 9.864], [6.143, 1.777, 9.846], [6.134, 6.153, 9.868], [3.985, 0.387, 10.678], [3.98, 4.771, 10.67], [8.323, 0.399, 10.613], [8.325, 4.811, 10.613], [1.765, 3.915, 10.63], [1.749, 8.26, 10.666], [6.08, 3.93, 10.717], [6.078, 8.278, 10.715], [2.687, 1.734, 11.937], [2.735, 6.061, 12.02], [7.034, 1.756, 11.943], [7.005, 6.106, 12.013], [0.446, 2.603, 12.006], [0.434, 6.982, 12.196], [4.816, 2.574, 12.077], [4.834, 6.938, 12.246], [2.564, 3.906, 12.789], [2.669, 8.31, 12.768], [7.154, 3.935, 12.774], [7.085, 8.327, 12.78], [0.528, 0.454, 12.72], [0.506, 4.812, 12.69], [4.876, 0.527, 13.043], [4.871, 4.606, 13.171], [12.158, 8.595, 15.225], [12.146, 5.719, 15.07], [12.16, 11.501, 15.022], [9.233, 8.627, 14.971], [9.239, 5.688, 15.115], [9.246, 11.522, 14.651], [15.068, 8.586, 15.243], [15.088, 5.72, 15.07], [15.073, 11.492, 15.026], [13.613, 7.13, 15.27], [13.617, 4.241, 15.133], [13.617, 10.008, 15.022], [10.666, 7.131, 15.263], [10.693, 4.212, 15.265], [10.685, 10.097, 15.294], [7.817, 7.135, 15.251], [7.79, 4.204, 15.265], [7.794, 10.091, 15.292], [13.616, 10.065, 17.275], [13.616, 7.12, 17.328], [13.618, 4.224, 17.256], [10.678, 10.081, 17.303], [10.698, 7.149, 17.31], [10.701, 4.2, 17.277], [7.805, 10.079, 17.305], [7.784, 7.148, 17.307], [7.782, 4.2, 17.276], [12.159, 8.607, 17.324], [12.151, 5.673, 17.269], [12.168, 11.518, 17.271], [9.242, 8.605, 17.312], [9.242, 5.672, 17.31], [9.241, 11.525, 17.347], [15.074, 8.607, 17.33], [15.083, 5.673, 17.27], [15.068, 11.517, 17.274], [12.16, 8.6, 19.464], [12.16, 5.683, 19.464], [12.16, 11.517, 19.464], [9.243, 8.6, 19.464], [9.243, 5.683, 19.464], [9.243, 11.517, 19.464], [15.077, 8.6, 19.464], [15.077, 5.683, 19.464], [15.077, 11.517, 19.464], [13.618, 7.141, 19.464], [13.618, 4.224, 19.464], [13.618, 10.058, 19.464], [10.701, 7.141, 19.464], [10.701, 4.224, 19.464], [10.701, 10.058, 19.464], [7.784, 7.141, 19.464], [7.784, 4.224, 19.464], [7.784, 10.058, 19.464], [13.618, 10.058, 21.576], [13.618, 7.141, 21.576], [13.618, 4.224, 21.576], [10.701, 10.058, 21.576], [10.701, 7.141, 21.576], [10.701, 4.224, 21.576], [7.784, 10.058, 21.576], [7.784, 7.141, 21.576], [7.784, 4.224, 21.576], [12.16, 8.6, 21.576], [12.16, 5.683, 21.576], [12.16, 11.517, 21.576], [9.243, 8.6, 21.576], [9.243, 5.683, 21.576], [9.243, 11.517, 21.576], [15.077, 8.6, 21.576], [15.077, 5.683, 21.576], [15.077, 11.517, 21.576]]}, "notes_on_the_results": {"warnings": ["The ceramic's highest atom, from which the height is taken, is one Co that stands 0.38 Å higher than the top of the bare face. It needn't have risen alone."]}, "run_times": ["search of a film's placings with PET-MAD (136 atoms): 113 s on 16 vCPUs (AMD EPYC).", "r²SCAN+rVV10 relaxation of a slab, 5 runs (64 to 136 atoms): 47 to 739 s each on 16 vCPUs (AMD EPYC, Intel Xeon)."]}